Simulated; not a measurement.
{"property": "formation energy and charge levels of a defect in a 2D semiconductor or insulator", "host": "monolayer PtSe₂ (1T)", "formula": "PtSe2", "defect": "an adatom of Au", "symbol": "Au_ad", "series": ["Adatoms on monolayer PtSe₂, with what is put in changing", "Monolayers with Au as an adatom, with the host changing"], "method": "Plane-wave PAW DFT in our DFT code, on a free-standing monolayer that repeats only in its plane, with no symmetry and no vibrations. r²SCAN+rVV10 made 99 rough relaxations in a cell of 36 sites at one k-point, from different sites, remade bonds, random moves and net spins, and from the lowest neutral shapes among 120 relaxations in the learned potential PET-MAD and in another. r²SCAN+rVV10 relaxed the lowest few at each charge in the main cell of 75 sites at Γ, and HSE06, which has no dispersion here, relaxed the lowest few of those, and each charge's shape at the next. r²SCAN+rVV10 also tried HSE06's lowest. rev-vdW-DF2 relaxed only r²SCAN+rVV10's lowest, or failing that HSE06's. Each of these three functionals has its own lattice, which is held. Forces were brought under 0.025 eV/Å. The charges from −2 to +2 were tried. The screened hybrid is a single point on HSE06's structure. It is r²SCAN with a share of exact exchange that follows the sheet's calculated screening, from 6% at short range to 100% at long range. Spin–orbit coupling is only in the values that name it, which are single points with any moment along the normal. Each listed charge's lowest state in the main cell was tested by our DFT code's search for lower electronic states. A charged cell is corrected to a lone defect by our own form of the dielectric-slab correction (after Komsa and others, Phys. Rev. X 4, 031044), with r²SCAN+rVV10's static polarisabilities and the far atoms' potentials.", "lab_check_and_known_error": "This kind missed its lab check for levels, sites and ionisation energies, and passed it for the type of doping. The levels were measured by tunnelling in Mo and W dichalcogenides on substrates, while these sheets are free, and are themselves uncertain by 0.1 to 0.35 eV. With spin–orbit shifts added, HSE06's one-electron levels missed 21 measured depths by 0.30 eV on average (14% of the gap, against a mark of 10%), mostly by being shallower, and ordered 87% of clearly different pairs rightly. Its charge transition levels missed 12 by 0.29 eV (15%), the screened hybrid's by 0.27 (14%), and both ordered only 55% rightly. HSE06 had the measured type of doping in 24 of 26 cases, and the site, shape or spin in 10 of 14, some of them measured on thicker crystals, and two hosts' ionisation energies missed by 3% on average. Before doubtful measurements were set aside those were 25 of 29, 10 of 15 and, for three hosts, 6%. No formation energy was checked against a measurement. In r²SCAN+rVV10, and mostly in Mo and W dichalcogenides, a cell about twice as large moved formation energies and levels by 0.02 eV on average (under 1% of the mean energy or gap), though a shallow carrier's can move by 0.2. In that functional VASP repeated 49 formation energies to 0.02 eV on average (0.7% of their mean size), and 99 levels to under 0.01 eV (0.3% of the gap). In 59 cases from across this kind, a search with three times the starts found an HSE06 state that was over 0.1 eV lower (4% of a typical gap) at 10 of 195 charges, by up to 0.85 eV, though at none in a Mo or W dichalcogenide.", "definitions": "A defect counts as named while its guests stay near their sites and no other atom leaves its own by most of a bond. Other defects of the same atoms, such as swaps, weren't searched in full. Charge transition levels are thermodynamic, between the lowest shapes and spins found at each charge, and include the weakly screened energy of charging a sheet in vacuum. Of the band gaps, only the screened hybrid's and G₀W₀'s have that energy too, so a level just beyond another method's edge (a negative depth) can be inside a free sheet's gap. The screened hybrid's depths can be a few tenths of an eV too large, as its gap is mostly wider than G₀W₀'s and lacks spin–orbit coupling. A substrate or a dielectric would narrow the gap, and make donors and acceptors shallower. A carrier spreads over the cell if its mean weight on the outer half of the atoms is over 60% of that on all. A charge that is only such a carrier isn't counted, and a method that doesn't hold a charge has no value for its levels. A defect that is positive at mid-gap acts as a donor, and one that is negative as an acceptor, while a neutral one may still be a deep trap. There two charges are given where a level lies within 0.1 eV, and a neutral defect's spread carrier counts as given up. The screening length is 2π times the in-plane polarisability. One-electron levels are Kohn–Sham eigenvalues above that method's valence band, aligned by the far atoms with no charge correction. They're among the ten bands on either side of the last filled one, less those that spread over the cell. Without spin or spin–orbit coupling each holds two electrons. HSE06's solid reservoirs have r²SCAN+rVV10's cells, which are scaled to its own minimum unless they hold layers, chains or molecules. In a limit that is rich in one of the host's elements, the monolayer sets the other's, and no further compound is considered. A method in which the monolayer is unstable against its elements has no such limits. Heights count from the bent sheet, and nearest atoms are in Å from the defect's middle, with z along the normal. Moments are Hirshfeld's. A small v is a vacancy.", "notes": ["HSE06 suits metals poorly, so its formation energies that rest on metallic Pt are less sure, though the levels don't rest on that. In HSE06, r²SCAN+rVV10 and rev-vdW-DF2 that metal has a cohesion of about 4.9, 6.1 and 5.9 eV an atom.", "At the charge +2, r²SCAN+rVV10 didn't hold a further hole at the defect.", "In r²SCAN+rVV10 the level to the charge -2 lies well inside the conduction band, and isn't listed."], "host_values": {"lattice_constants_Å": {"HSE06": [3.692], "r²SCAN+rVV10": [3.684], "rev-vdW-DF2": [3.719]}, "bonds_in_HSE06_Å": {"Pt–Se": [2.5]}, "band_gap_eV": {"HSE06": 1.98, "screened hybrid": 2.47, "r²SCAN+rVV10": 1.57, "rev-vdW-DF2": 1.3, "r²SCAN+rVV10 with spin–orbit coupling": 1.4, "G₀W₀ from r²SCAN, on HSE06's structure": 2.35}, "valence_band_from_the_vacuum_eV": {"HSE06": -6.13, "screened hybrid": -6.44, "r²SCAN+rVV10": -5.95, "rev-vdW-DF2": -5.86, "r²SCAN+rVV10 with spin–orbit coupling": -5.75}, "static_screening_length_in_r²SCAN+rVV10_Å": 45.9, "formation_energy_eV_per_formula_unit": {"HSE06": -1.55, "r²SCAN+rVV10": -1.06, "rev-vdW-DF2": -0.88}}, "formation_energy_when_neutral_eV": {"from fcc Au": {"HSE06": 2.0, "r²SCAN+rVV10": 2.25, "rev-vdW-DF2": 1.91}}, "energy_released_as_the_free_neutral_atom_joins_the_sheet_eV": {"HSE06": 0.92, "r²SCAN+rVV10": 1.57, "rev-vdW-DF2": 1.46}, "charge_with_the_Fermi_level_at_mid_gap": {"HSE06": "0", "screened hybrid": "0", "r²SCAN+rVV10": "0", "rev-vdW-DF2": "0"}, "charges_stable_within_the_gap": {"HSE06": [1, 0, -1], "screened hybrid": [1, 0, -1]}, "charge_transition_levels": [{"transition": "(+1/0)", "from_the_vacuum_eV": {"HSE06": -5.45, "screened hybrid": -5.54, "r²SCAN+rVV10": -5.55, "rev-vdW-DF2": -5.6, "r²SCAN+rVV10 with spin–orbit coupling": -5.53}, "above_the_valence_band_eV": {"HSE06": 0.68, "screened hybrid": 0.9, "r²SCAN+rVV10": 0.4, "rev-vdW-DF2": 0.26, "r²SCAN+rVV10 with spin–orbit coupling": 0.22}, "below_the_conduction_band_eV": {"HSE06": 1.29, "screened hybrid": 1.57, "r²SCAN+rVV10": 1.17, "rev-vdW-DF2": 1.04, "r²SCAN+rVV10 with spin–orbit coupling": 1.17}}, {"transition": "(0/-1)", "caution": "Some of these results are doubtful; see the notes after them.", "from_the_vacuum_eV": {"HSE06": -4.55, "screened hybrid": -4.63, "r²SCAN+rVV10": -4.66, "rev-vdW-DF2": -4.77, "r²SCAN+rVV10 with spin–orbit coupling": -4.64}, "above_the_valence_band_eV": {"HSE06": 1.58, "screened hybrid": 1.81, "r²SCAN+rVV10": 1.29, "rev-vdW-DF2": 1.1, "r²SCAN+rVV10 with spin–orbit coupling": 1.11}, "below_the_conduction_band_eV": {"HSE06": 0.4, "screened hybrid": 0.66, "r²SCAN+rVV10": 0.28, "rev-vdW-DF2": 0.21, "r²SCAN+rVV10 with spin–orbit coupling": 0.28}, "notes_on_the_results": {"caution": ["The defect overlaps its images, so this value depends on the cell's size. In r²SCAN+rVV10 it moves by +0.13 eV from Γ to the zone's boundary."]}}], "agreement_of_the_methods": "HSE06, r²SCAN+rVV10 and rev-vdW-DF2 agree on the sign of the formation energy from the elements, and span 0.34 eV, or 15% of the largest. HSE06, screened hybrid, r²SCAN+rVV10 and rev-vdW-DF2 agree on its charge at mid-gap. From the vacuum, the 4 functionals' (+1/0) levels span 0.15 eV, or 8% of HSE06's gap. From the vacuum, the 4 functionals' (0/-1) levels span 0.22 eV, or 11% of HSE06's gap.", "states": [{"charge": 1, "method": "HSE06", "net_spin_μB": 0, "structure": "One Au lies 1.75 Å beyond the sheet's outer plane of atoms, in line with a site of Se on the sheet's far side along the normal, with 3 Se at 2.70 (×2) and 2.73 Å.", "Bader_charges_e": ["Au +0.22"], "one_electron_levels_in_the_gap_eV": {"HSE06": ["1.20: empty, 50% on Se, 28% on Pt, 22% on Au"], "r²SCAN+rVV10 with spin–orbit coupling": ["0.62 (×2): empty"]}, "charge_correction_eV": 0.82, "nearest_atoms": ["Au 0.00 0.00 3.05", "Se 1.77 1.04 1.30", "Se -0.02 -2.06 1.30", "Se -1.81 1.04 1.30", "Pt 1.83 -1.06 -0.02", "Pt -0.02 2.15 -0.02", "Pt -1.87 -1.06 -0.02"], "next_states_found": [{"higher_by_eV": {"HSE06": 0.27}, "net_spin_μB": 0, "structure": "One Au lies 1.22 Å beyond the sheet's outer plane of atoms, with 2 Se at 2.37 and 2.56 Å and 1 Pt at 2.71 Å. Of the host's atoms, these have drawn apart: Pt–Se from 2.50 to 3.50 Å. The sheet bends by 0.2 Å across the cell."}]}, {"charge": 0, "method": "HSE06", "net_spin_μB": 1, "structure": "One Au lies 1.79 Å beyond the sheet's outer plane of atoms, in line with a site of Se on the sheet's far side along the normal, with 3 Se at 2.74 (×2) and 2.76 Å.", "largest_moments_μB": ["Au 0.25", "Se 0.10", "Se 0.10", "Pt 0.09", "Se 0.09", "Pt 0.09", "Pt 0.08"], "Bader_charges_e": ["Au +0.02"], "one_electron_levels_in_the_gap_eV": {"HSE06": ["0.87: up, filled, 51% on Se, 27% on Pt, 23% on Au", "1.38: down, empty, 49% on Se, 29% on Pt, 22% on Au"], "r²SCAN+rVV10 with spin–orbit coupling": ["0.53: filled", "0.79: empty"]}, "nearest_atoms": ["Au 0.00 0.00 3.12", "Se 1.80 1.05 1.36", "Se -0.02 -2.10 1.36", "Se -1.84 1.06 1.36", "Pt 1.82 -1.06 0.04", "Pt -0.02 2.13 0.04", "Pt -1.87 -1.06 0.04"], "next_states_found": [{"higher_by_eV": {"HSE06": 0.21}, "net_spin_μB": 1, "structure": "One Au lies 0.89 Å beyond the sheet's outer plane of atoms, with 2 Se at 2.42 Å and 1 Pt at 2.68 Å. Of the host's atoms, these have drawn apart: Pt–Se from 2.50 to 3.39 Å and Pt–Se from 2.50 to 3.46 Å. The sheet bends by 0.1 Å across the cell."}]}, {"charge": -1, "method": "HSE06", "net_spin_μB": 0, "structure": "One Au lies 1.80 Å beyond the sheet's outer plane of atoms, in line with a site of Se on the sheet's far side along the normal, with 3 Se at 2.75 Å.", "Bader_charges_e": ["Au -0.17"], "one_electron_levels_in_the_gap_eV": {"HSE06": ["1.05: filled, 49% on Se, 28% on Pt, 22% on Au"], "r²SCAN+rVV10 with spin–orbit coupling": ["0.70 (×2): filled"]}, "charge_correction_eV": 0.75, "nearest_atoms": ["Au 0.00 0.00 3.17", "Se -1.84 1.06 1.43", "Se 1.85 1.06 1.43", "Se 0.00 -2.13 1.43", "Pt 0.00 2.13 0.10", "Pt -1.84 -1.07 0.10", "Pt 1.84 -1.07 0.10"], "next_states_found": [{"higher_by_eV": {"HSE06": 0.07}, "net_spin_μB": 0, "structure": "One Au lies 0.65 Å beyond the sheet's outer plane of atoms, bridging two atoms, with 3 Se at 2.41 (×2) and 2.99 Å and 1 Pt at 2.84 Å. Of the host's atoms, these have drawn apart: Pt–Se from 2.50 to 3.73 Å (×2). The sheet bends by 0.2 Å across the cell."}]}], "lowest_neutral_shapes_of_the_search": [{"method": "r²SCAN+rVV10, roughly, in the small cell", "above_the_lowest_eV": 0.0, "net_spin_μB": 1, "structure": "One Au lies 1.73 Å beyond the sheet's outer plane of atoms, in line with a site of Se on the sheet's far side along the normal, with 3 Se at 2.68 and 2.71 (×2) Å."}, {"method": "r²SCAN+rVV10, roughly, in the small cell", "above_the_lowest_eV": 0.14, "net_spin_μB": 1, "structure": "One Au lies 0.81 Å beyond the sheet's outer plane of atoms, with 2 Se at 2.41 Å and 1 Pt at 2.65 Å. Of the host's atoms, these have drawn apart: Pt–Se from 2.51 to 3.40 Å and Pt–Se from 2.51 to 3.48 Å."}, {"method": "r²SCAN+rVV10, roughly, in the small cell", "above_the_lowest_eV": 0.19, "net_spin_μB": 1, "structure": "One Au lies 1.10 Å beyond the sheet's outer plane of atoms, with 2 Se at 2.37 and 2.52 Å and 1 Pt at 2.70 Å. Of the host's atoms, these have drawn apart: Pt–Se from 2.51 to 3.64 Å."}], "run_times": ["r²SCAN+rVV10 single point in our DFT code (36 atoms): 16 s on 4 vCPUs (AMD EPYC).", "r²SCAN+rVV10 rough relaxations of the search, up to eight in turn, in our DFT code, 19 runs (37 atoms): 38 to 1,762 s each on 4 vCPUs (AMD EPYC, Intel Xeon).", "relaxations with a learned potential, and not DFT (37 atoms): 5 s on one shared H100.", "relaxations with the learned potential PET-MAD, and not DFT (37 atoms): 87 s on 16 vCPUs (AMD EPYC).", "r²SCAN+rVV10 single point in our DFT code, 5 runs (75 to 76 atoms): 33 to 82 s each on 16 vCPUs (AMD EPYC).", "r²SCAN+rVV10 relaxation in our DFT code, 19 runs (76 atoms): 69 to 521 s each on 16 vCPUs (AMD EPYC, Intel Xeon).", "HSE06 single point in our DFT code (75 atoms): 15 s on one H200.", "HSE06 relaxation in our DFT code, 6 runs (76 atoms): 95 to 291 s each on 16 vCPUs (AMD EPYC).", "HSE06 search for a lower electronic state in our DFT code, 3 runs (76 atoms): 24 to 40 s each on one H200.", "r²SCAN+rVV10 search for a lower electronic state in our DFT code, 3 runs (76 atoms): 202 to 459 s each on 16 vCPUs (AMD EPYC).", "screened hybrid single point in our DFT code (75 atoms): 23 s on one H200.", "screened hybrid single point with a search for a lower electronic state in our DFT code, 3 runs (76 atoms): 35 to 80 s each on one H200.", "rev-vdW-DF2 single point in our DFT code (75 atoms): 21 s on 16 vCPUs (AMD EPYC).", "rev-vdW-DF2 relaxation with a search for a lower electronic state in our DFT code, 3 runs (76 atoms): 56 to 134 s each on 16 vCPUs (AMD EPYC).", "r²SCAN+rVV10 spin–orbit single point in our DFT code (75 atoms): 12 s on one H100.", "r²SCAN+rVV10 spin–orbit single point with a search for a lower electronic state in our DFT code, 3 runs (76 atoms): 18 to 30 s each on one H200.", "HSE06 search for a lower electronic state in our DFT code (76 atoms): 1,566 s on 16 vCPUs (Intel Xeon)."]}